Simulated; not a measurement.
{"formula": "Au6GaAl2", "space_group": "C2/c", "property": "Mössbauer parameters", "of": {"nucleus": "197Au"}, "method": {"name": "r²SCAN", "program": "dft", "known_error": "Those of linear gold(I) were 11 to 38% too small, and those of square-planar gold(III) up to 1.9 mm/s off, most of all where the measured one is near zero."}, "notes": ["Spin–orbit coupling is left out, which can move the gradients at and beside Au. In our tests it moved some heavy elements' by next to nothing, and Bi's in Bi₂Se₃ by over half.", "The line was fitted to shifts from −1.47 to +2.45 mm/s, so one outside that range may be further off."], "structure": {"cell": {"a": 16.456, "b": 8.973, "c": 4.383, "beta": 103.35}, "sites": [["Au", "8f", 0.0743, 0.1022, 0.0165], ["Au", "8f", 0.0958, 0.3917, 0.3127], ["Au", "8f", 0.2368, 0.393, 0.8504], ["Ga", "4e", 0, 0.6558, 0.25], ["Al", "8f", 0.1688, 0.149, 0.5786]], "relaxed_in": "r²SCAN", "starting_structure": "a calculated one from the Alexandria database"}, "values": {"sites": {"Au1": {"isomer_shift_mm_per_s": null, "quadrupole_splitting_mm_per_s": 1.36, "Vzz_1e21_V_per_m2": 12.5, "asymmetry": 0.34, "Vzz_axis": "at 75° to its shortest bond (to Ga)"}, "Au2": {"isomer_shift_mm_per_s": null, "quadrupole_splitting_mm_per_s": 1.28, "Vzz_1e21_V_per_m2": 11.3, "asymmetry": 0.62, "Vzz_axis": "at 75° to its shortest bond (to Al)"}, "Au3": {"isomer_shift_mm_per_s": null, "quadrupole_splitting_mm_per_s": 1.52, "Vzz_1e21_V_per_m2": 14.0, "asymmetry": 0.41, "Vzz_axis": "at 78° to its shortest bond (to Al)"}}}, "ground_state": {"method": "r²SCAN", "program": "dft", "energy_above_hull_meV_per_atom": 37, "magnetic_order": "none"}, "notes_on_the_results": {"notes": ["The parameters are for atoms at rest. Velocities are for the γ ray of 77.3 keV. The splitting has the sign of eQVzz, for the ground level's tabulated quadrupole moment Q of +547 mb (Stone, IAEA, INDC(NDS)-0833, 2021). A site's number counts its element's sites in the structure's order.", "At Au1 the isomer shift comes out as +2.30 mm/s.", "At Au2 the isomer shift comes out as +1.91 mm/s.", "At Au3 the isomer shift comes out as +2.54 mm/s.", "By Löwdin's projections in the DFT code, Au1's d orbitals hold 9.65 electrons, and dxy + dx²−y² − (dxz + dyz)/2 − dz² is −0.05, with z along the axis of Vzz; Au2's d orbitals hold 9.66 electrons, and dxy + dx²−y² − (dxz + dyz)/2 − dz² is −0.05, with z along the axis of Vzz; Au3's d orbitals hold 9.65 electrons, and dxy + dx²−y² − (dxz + dyz)/2 − dz² is −0.05, with z along the axis of Vzz. These counts move charge from anions to cations, so they compare only between sites with like neighbours, and to about 0.03 electron. A positive imbalance makes Vzz more positive, but uneven p orbitals, which aren't counted, often outweigh it.", "The isomer shift is against a source in Pt, from the density at the nucleus by a straight line that is fitted to the measured shifts of 12 sites. It misses those by nearly a fifth of their range, so the shift isn't given as a value."]}, "run_times": {"this_property": ["r²SCAN single point with electric field gradients (18 atoms, 640 k-points): 2.2 min on 16 vCPUs (Intel Xeon).", "r²SCAN single point with electric field gradients on a coarser k-mesh as a check (18 atoms, 288 k-points): 2.4 min on 4 vCPUs (Intel Xeon).", "r²SCAN single point (18 atoms, 288 k-points): 55 s on 16 vCPUs (Intel Xeon).", "Together these used 60 vCPU-minutes."]}}